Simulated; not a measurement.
{"series": "Hf adatoms at steps of Al", "what_changes": "the step", "about": "These values are gathered from the members' own records, and the series may have further members that aren't given here. A pair of members is compared in the methods that have both. The methods disagree on it if two put it in opposite orders, each by more than any stated margin, and it's otherwise too close to tell if one is within that margin. Signs are counted likewise. A percentage is null where the mean size is within the margin. Agreement between methods doesn't show that they're right.", "quantities": [{"quantity": "energy at the step's foot, from the terrace, in eV", "methods_and_checks": ["Plane-wave PAW in the DFT code. Sites and paths were searched on a learned potential that was corrected to each member's first method, and were converged in every semilocal one, while any hybrid's values are single points. The steps lie only four to six rows apart, and wider terraces weren't tried. That, the slab's thinness and its k-mesh can each move a small value by a large part of itself. It is negative where the step's foot binds the adatom more strongly than the terrace does. It wasn't checked against measurements."], "members": [{"member": "a B step (with a triangular microfacet) of Al(111)", "note": "Its own record lists a doubt, and the adatom is only metastable on the surface.", "r²SCAN+rVV10": -1.251, "PBEsol": -1.213, "RPBE": -1.13}, {"member": "an A step (with a square microfacet) of Al(111)", "note": "Its own record lists a doubt, and the adatom is only metastable on the surface.", "r²SCAN+rVV10": -1.334, "PBEsol": -1.235, "RPBE": -1.152}], "agreement": {"margin": 0.02, "all methods": {"on_each_member's_sign": {"agree": 2, "disagree": 0}, "on_each_pair's_order": {"agree": 1, "disagree": 0}}, "PBEsol against r²SCAN+rVV10": {"on_each_member's_sign": {"agree": 2, "disagree": 0}, "on_each_pair's_order": {"agree": 1, "disagree": 0}, "mean_difference": 0.0685, "mean_absolute_difference_as_percent_of_the_mean_size": 5.3, "mean_absolute_difference_in_changes_between_members_as_percent_of_their_mean_size": 73.5}, "RPBE against r²SCAN+rVV10": {"on_each_member's_sign": {"agree": 2, "disagree": 0}, "on_each_pair's_order": {"agree": 1, "disagree": 0}, "mean_difference": 0.152, "mean_absolute_difference_as_percent_of_the_mean_size": 11.7, "mean_absolute_difference_in_changes_between_members_as_percent_of_their_mean_size": 73.5}}}, {"quantity": "adsorption energy at the step's foot, in eV", "methods_and_checks": ["Plane-wave PAW in the DFT code. Sites and paths were searched on a learned potential that was corrected to each member's first method, and were converged in every semilocal one, while any hybrid's values are single points. The steps lie only four to six rows apart, and wider terraces weren't tried. That, the slab's thinness and its k-mesh can each move a small value by a large part of itself. An adsorption energy is from the clean slab and the free atom, and is negative where the atom binds. Against 26 measured adsorption energies of metal atoms, nearly all on metals, r²SCAN+rVV10's median error is 26% (0.53 eV; always guessing the measured median gives 15%), and it binds too strongly in 21. That misses our mark of 10%."], "members": [{"member": "a B step (with a triangular microfacet) of Al(111)", "note": "Its own record lists a doubt, and the adatom is only metastable on the surface.", "r²SCAN+rVV10": -5.362, "PBEsol": -5.816, "RPBE": -4.776}, {"member": "a close-packed step of Al(100)", "note": "Its own record lists a doubt, and the adatom is only metastable on the surface.", "r²SCAN+rVV10": -5.254, "PBEsol": -5.665, "RPBE": -4.644}, {"member": "an A step (with a square microfacet) of Al(111)", "note": "Its own record lists a doubt, and the adatom is only metastable on the surface.", "r²SCAN+rVV10": -5.472, "PBEsol": -5.878, "RPBE": -4.816}], "agreement": {"margin": 0.02, "all methods": {"on_each_member's_sign": {"agree": 3, "disagree": 0}, "on_each_pair's_order": {"agree": 3, "disagree": 0}}, "PBEsol against r²SCAN+rVV10": {"on_each_member's_sign": {"agree": 3, "disagree": 0}, "on_each_pair's_order": {"agree": 3, "disagree": 0}, "mean_difference": -0.424, "mean_absolute_difference_as_percent_of_the_mean_size": 7.9, "mean_absolute_difference_in_changes_between_members_as_percent_of_their_mean_size": 22.0}, "RPBE against r²SCAN+rVV10": {"on_each_member's_sign": {"agree": 3, "disagree": 0}, "on_each_pair's_order": {"agree": 3, "disagree": 0}, "mean_difference": 0.617, "mean_absolute_difference_as_percent_of_the_mean_size": 11.5, "mean_absolute_difference_in_changes_between_members_as_percent_of_their_mean_size": 32.1}}}]}